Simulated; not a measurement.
{"formula": "BiFe2ScO6", "space_group": "R3", "property": "refractive index and optical absorption", "method": {"name": "r²SCAN+U by independent particles, moved to HSE06's gap, without excitons, local fields, phonons or spin–orbit coupling", "program": "our DFT code", "known_error": "We have no test on magnets, and in our tests on 54 other crystals with direct gaps over 1.2 eV, it missed the refractive index measured below the gap by 3% on average."}, "notes": ["In a magnet one shift for all transitions is crude, and those within an ion's own shell, which colour many such crystals, are missing. If p, d or f levels of Bi form a band edge, spin–orbit coupling mixes them, which can brighten a weak or forbidden transition, though not one that parity forbids.", "Spin–orbit coupling, which is left out, narrows the band gap by an estimated 0.07 eV, and may move the onsets by as much.", "The onsets share the error of HSE06's gap. In our tests on 44 magnetic insulators of 3d metals, HSE06 missed the measured gap, mostly an edge of absorption, by 0.7 eV on average, and was usually too wide.", "Coordinates of k are in the reciprocal axes of the conventional cell.", "The remaining notes are on the crystal's structure and ground state.", "In our tests on oxides, the gap in r²SCAN with a U missed measured ones by 0.5 eV on average, and was about as often too wide as too narrow.", "r²SCAN+U can choose the wrong magnetic order, or give one to a crystal that really has none."], "structure": {"cell": {"a": 5.388, "c": 13.927}, "sites": [["Bi", "3a", 0, 0, 0], ["Fe", "3a", 0, 0, 0.2227], ["Fe", "3a", 0, 0, 0.7259], ["Sc", "3a", 0, 0, 0.5132], ["O", "9b", 0.0439, 0.6947, 0.7911], ["O", "9b", 0.0958, 0.3546, 0.2891]], "relaxed_in": "r²SCAN+U (U = 2.5 eV on Fe)", "starting_structure": "a calculated one from the Alexandria database"}, "values": {"refractive_index_at_long_wavelengths": 2.37, "electronic_permittivity": 5.6, "refractive_index_at_589_nm": 2.49, "refractive_index_at_589_nm_by_polarisation": {"across c": 2.52, "along c": 2.43}, "birefringence_at_long_wavelengths": 0.072, "birefringence_at_589_nm": 0.089, "abbe_number": 13, "onset_of_direct_absorption_at_1_per_μm_eV": 3.21, "onset_above_band_gap_eV": 0.16, "onset_of_direct_absorption_at_10_per_μm_eV": 3.33, "direct_absorption_at_589_nm_per_μm": 0, "efficiency_of_an_ideal_solar_cell_0.5_μm_thick_by_direct_absorption_percent": 2.6}, "ground_state": {"method": "r²SCAN+U", "program": "our DFT code", "energy_above_hull_meV_per_atom": 56, "magnetic_order": "ferrimagnetic"}, "repeats": [{"of": "an absorption spectrum", "report": ["Optical spectrum by independent particles, in VASP with r²SCAN+U, on the structure that r²SCAN+U relaxed in our DFT code, without excitons, local fields, phonons or spin–orbit coupling. It takes from our DFT code what the highest bands add to ε₁. VASP's own direct gap at our DFT code's k-point is 2.45 eV, against 2.37 in our DFT code. VASP's spectrum is moved to the first run's gaps in HSE06, which weren't repeated here.", "It gives: Kane energy of the transition across the least direct gap, 0.21 eV; photon energy at which absorption reaches 1 per μm, 3.22 eV; height of the onset of absorption above the band gap, 0.17 eV; absorption coefficient at 589 nm, 0.00 per μm; spread of the onset of absorption between polarisations, 0.02 eV; refractive index at 589 nm, 2.49; birefringence at 589 nm, 0.087; electronic permittivity by independent particles, 5.60; Abbe number, 13.4; long-wave birefringence by independent particles, 0.072; limiting solar efficiency of a film 500 nm thick, 2.5%."]}], "notes_on_the_results": {"notes": ["Every transition is moved up by 0.84 eV, which makes the least direct gap 3.21 eV, as in HSE06. The band gap in HSE06 is 3.05 eV, and without a phonon or the flip of a spin nothing is absorbed between the two.", "The transition across r²SCAN+U's least direct gap, at a point near k = (0.28, −0.1, 1.38), is weak: its Kane energy 2|p|²/m is 0.19 eV, as a mean over polarisations (0.26 across c and 0.06 along c). The first transition at that point whose mean Kane energy is 1 eV or more lies 1.67 eV higher.", "The polarisations' onsets lie close together: their spread, from where one reaches 1 per μm to where all do, is 0.02 eV.", "Up to 10 eV, the mean ε₂, smoothed by 0.1 eV, has peaks of 2.6 at 3.5 eV, 6.8 at 5.3 eV, 6.8 at 6.0 eV and 7.3 at 6.8 eV.", "Sunlight (AM1.5G) offers 1.6 mA/cm² above the band gap of 3.05 eV, of which a film 500 nm thick on a mirror, with no reflection at its front, absorbs 1.0 by direct transitions. With only the radiative loss of a perfect absorber with that gap, a film's efficiency would be 2.6%.", "The remaining notes are on the crystal's structure and ground state.", "Its opposed Fe moments are equal, as in an antiferromagnet, and it counts as ferrimagnetic only because no symmetry relates their sites."]}, "run_times": {"this_property": ["Our DFT code, HSE06 single point with band energies (10 atoms, 4×4×4 k-mesh, bands at 3 k-points, spin-polarised): 30 s on 16 vCPUs (AMD EPYC).", "Our DFT code, r²SCAN+U single point with independent-particle optics (10 atoms, 7×7×7 k-mesh, 90 bands, k·p interpolation between the k-points, spin-polarised): 1.8 min on 4 vCPUs (AMD EPYC).", "Our DFT code, r²SCAN+U single point with independent-particle optics (10 atoms, 7×7×7 k-mesh, 1 k-point for the optics, 30 empty bands, spin-polarised): 84 s on 4 vCPUs (AMD EPYC).", "Together these used 21 vCPU-minutes."]}}